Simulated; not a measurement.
{"material": "amorphous Fe₇₉B₁₂Si₉", "nominal_atomic_percent": {"B": 12.0, "Fe": 79.0, "Si": 9.0}, "how_its_cells_were_made": "The learned potential PET-OMat-S 1.0 cooled 4 melts of about 100 atoms (starting temperature 2500 to 2700 K) at 70 to 75 K/ps, with its pressure corrected to DFT's, to 45% of their starting temperature, and then to 300 K in a few ps. VASP, in r²SCAN at one k-point, with collinear spin from a ferromagnetic start, then relaxed each glass's atoms and volume at 0 K. So fast a quench leaves more disorder than a real glass has, and the composition may really crystallise or unmix.", "cell": "Number 1 of 4. One cell's values scatter about the glass's.", "atoms_in_the_cell": {"B": 12, "Fe": 79, "Si": 9}, "structure": {"method": "A learned potential's quench, relaxed in r²SCAN by VASP.", "cubic_cell_side_angstrom": 10.344, "positions_angstrom": {"B": [[7.84, 6.96, 0.75], [2.58, 1.62, 3.14], [9.85, 2.48, 4.01], [0.21, 5.44, 2.41], [9.05, 5.69, 7.38], [5.01, 6.87, 6.97], [0.36, 1.39, 1.01], [4.25, 0.94, 7.1], [4.68, 6.6, 0.16], [8.12, 1.4, 7.38], [5.88, 9.3, 9.51], [0.66, 9.9, 5.07]], "Fe": [[1.49, 3.29, 3.9], [8.38, 6.23, 5.42], [6.39, 7.29, 8.98], [2.3, 5.0, 2.29], [7.21, 10.33, 0.28], [7.51, 8.6, 4.24], [5.59, 6.26, 4.84], [8.06, 3.68, 7.61], [2.32, 0.16, 1.33], [4.0, 3.13, 2.52], [4.9, 4.37, 6.52], [7.84, 2.6, 3.15], [0.06, 4.49, 8.32], [4.92, 9.26, 7.57], [9.16, 4.53, 3.86], [8.76, 7.81, 7.5], [2.52, 6.62, 0.04], [5.45, 1.03, 9.02], [8.42, 5.57, 9.47], [2.05, 3.88, 6.44], [2.28, 5.32, 8.41], [8.72, 1.19, 1.5], [2.6, 9.81, 3.8], [0.63, 6.4, 6.72], [6.01, 3.78, 9.12], [4.55, 5.76, 8.61], [4.17, 8.18, 5.55], [5.97, 2.08, 1.36], [3.15, 6.07, 6.11], [0.81, 4.96, 0.33], [1.88, 3.11, 9.2], [3.47, 2.11, 5.22], [8.21, 8.78, 1.97], [3.78, 4.45, 0.22], [10.09, 3.29, 2.01], [3.98, 2.89, 8.11], [3.72, 4.55, 4.36], [10.2, 9.68, 0.82], [9.31, 0.14, 8.92], [6.35, 5.47, 0.56], [0.78, 9.34, 7.49], [8.65, 5.28, 1.64], [2.73, 10.02, 6.23], [4.07, 8.34, 9.68], [1.9, 2.69, 1.3], [10.12, 2.11, 7.67], [1.68, 8.01, 5.24], [10.01, 7.19, 0.9], [6.64, 8.1, 6.33], [4.62, 6.06, 2.18], [3.19, 0.06, 8.79], [7.65, 1.92, 9.3], [8.42, 8.41, 9.79], [0.75, 1.53, 5.46], [2.71, 7.77, 7.78], [4.84, 10.16, 0.82], [6.04, 8.06, 0.96], [0.65, 1.01, 2.97], [3.81, 1.93, 0.17], [3.42, 8.31, 1.71], [9.84, 2.84, 10.01], [8.46, 2.28, 5.53], [4.42, 0.74, 2.95], [10.0, 4.08, 5.95], [9.26, 10.27, 6.4], [6.89, 5.75, 7.23], [8.98, 0.37, 3.95], [1.45, 7.22, 2.42], [4.97, 0.02, 5.26], [7.22, 9.88, 7.99], [5.75, 2.34, 4.32], [1.17, 0.9, 9.58], [0.3, 7.02, 8.95], [6.07, 2.08, 6.87], [1.14, 5.67, 4.47], [5.26, 8.55, 3.29], [9.31, 6.93, 3.28], [6.21, 4.31, 2.78], [9.69, 8.25, 5.29]], "Si": [[6.74, 0.23, 2.79], [7.76, 3.45, 0.74], [3.28, 6.93, 3.83], [6.97, 6.66, 2.8], [7.06, 4.17, 5.25], [1.7, 8.81, 9.91], [0.19, 9.01, 3.12], [2.09, 1.61, 7.38], [7.18, 0.34, 5.56]]}}, "density": {"method": "The volume that VASP's r²SCAN gave after the learned potential's quench.", "known_error": "Against 31 measured amorphous metals it was 3% high on average, and its root-mean-square error in a change was 9%.", "g_per_cm3": 7.19}}